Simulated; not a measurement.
{"property": "adsorption energy", "adsorbate": "WCl6", "adsorbate_name": "tungsten hexachloride", "adsorbate_formula": "Cl6W", "surface": "bare CoSi₂(111), ending in a Si–Co–Si trilayer", "series": ["Adsorption of compounds of W on bare CoSi₂(111), ending in a Si–Co–Si trilayer, changing the ligands", "Adsorption of WCl6 on bare silicides and aluminides, changing the compound"], "definition": "The energy of the slab with one adsorbate, less those of the relaxed clean slab and the free adsorbate, so that a negative one means binding. It has no zero-point, thermal or spin–orbit term.", "method": "Plane-wave PAW DFT, with a dipole correction and Gaussian smearing of 0.2 eV, extrapolated to none. r²SCAN+rVV10 relaxed the slabs at a cutoff of 570 eV with a shifted 3×3 mesh. rev-vdW-DF2 and vdW-DF2 each relaxed the lowest structure and its references again, with no search of its own (so a looser form may be lower in it) and with the slab scaled to its own lattice, at 510 eV (570 for vdW-DF2). The free adsorbate is in a box, at Γ with 0.01 eV of smearing. The DFT code's cutoffs are the middle of a smooth edge, and its single points have its search for lower electronic states. Its runs with the adsorbate are spin-polarised, with a free moment.", "slab": "The slab was cut from the bulk crystal, with 3 Si–Co–Si trilayers. The lowest is held at the bulk's places. Its cell has 54 Si and 27 Co, and one adsorbate on one side, which is 0.91 per nm².", "search": "The learned potential PET-MAD with D3 and another learned potential proposed poses from 240 starts and 48 further moves. DFT took a few steps in 13 trials, and went on to relax 5. The search was for the whole molecule, and didn't look for its reactions, whose products may lie much lower. Starts were put in contact, so a barrier may lie between the gas and a structure here.", "known_errors": "This sort of face wasn't checked against measurements. On others r²SCAN+rVV10 mostly bound small adsorbates too strongly, with mean errors of 23% for atoms, radicals and CO on bare metals, 31% for other molecules there and 41% on bare conducting compounds. Against the RPA on its own structures, on Cu, Ru, Mo and TiN, r²SCAN+rVV10 bound molecules more strongly by 0.42 eV on average (44%, in 38 cases), and atoms and radicals by 0.45 eV (12%, in 17). rev-vdW-DF2 did so by 21% and 13%. In 70 random cases, two searches that were at least as thorough as this one differed by over 0.05 eV in five (by up to 1.2 eV, or about 50%), and in a sixth only one of them found a minimum with the molecule whole. So a lower structure is missed in a few per cent or more. In 25 cases, 1.3 to 2 times the area moved the energy by 0.02 eV on average (1%), and 0.19 at most. On ten metallic faces two more held layers moved CO's and O's energies by 0.06 eV on average (2%), and by 0.13 at most.", "adsorption_energy_eV": {"r²SCAN+rVV10": -1.95, "rev-vdW-DF2": -1.41, "vdW-DF2": -1.02}, "lower_product_from_another_start": {"about": "So in r²SCAN+rVV10 the whole adsorbate is at best metastable. The barrier to this wasn't calculated and may be high, and other products may lie lower.", "spin": "Unlike the main structure, this one was calculated without spin, and wasn't tested for a magnetic state.", "binding": "It is split into Cl5W (bonded to the surface's Co and Si) and Cl (bonded to the surface's Si). Within the adsorbate 1 W–Cl bond opened.", "energy_from_the_same_zero_eV": {"r²SCAN+rVV10": -2.9, "rev-vdW-DF2": -2.53, "vdW-DF2": -1.56}}, "log10_of_the_desorption_rate_per_s": {"about": "Only an estimate, which takes the binding energy for the barrier. Its prefactor of 1e16 per second is assumed, and could be off by two or three powers of ten. Each 0.1 eV of error in the energy is about another, and r²SCAN+rVV10 mostly binds too strongly, so the true rate is probably higher, and may lie outside the range. A reaction may come first.", "150 °C": {"r²SCAN+rVV10": -7, "range_over_the_functionals": [-7, 4]}, "300 °C": {"r²SCAN+rVV10": -1, "range_over_the_functionals": [-1, 7]}}, "in_r²SCAN+rVV10": {"geometry": {"about": "A bond here is a distance within 0.4 Å of the sum of two covalent radii, or 0.3 Å with H.", "binding": "3 of its Cl are each bonded to 1 Si of the surface.", "bonds_to_the_surface": {"adsorbate Cl (which had bonds to 1 W) to surface Si": {"ang": [2.2, 2.2, 2.24], "bond_index_ICOBI": [0.62, 0.62, 0.57]}}, "height_of_its_lowest_Cl_over_the_outermost_Si_ang": 2.11, "its_most_changed_bonds_free_and_adsorbed_ang": {"W–Cl": [[2.291, 2.555], [2.291, 2.552], [2.291, 2.52], [2.291, 2.256]]}, "largest_move_in_the_slab_but_for_H_ang": {"Co": 0.19}, "shortest_distance_to_its_periodic_images_ang": 7.33}, "parts_of_the_energy_eV": {"straining_the_slab": 0.28, "straining_the_adsorbate": 1.26, "joining_the_two_in_those_shapes": -3.49}, "rVV10's_term_within_the_whole_eV": -0.57, "bader_charges_e": {"net_on_the_adsorbate's_atoms": -1.48, "at_its_closest_bonds_before_and_after": {"adsorbate Cl (which had bonds to 1 W)": [-0.42, -0.7], "surface Si": [0.41, 0.82]}}, "dipole_of_the_free_adsorbate_debye": 0.0, "work_function_clean_and_covered_eV": [5.33, 5.8], "moments_muB": {"free_adsorbate": 0.0, "clean_slab": 0.0, "slab_with_the_adsorbate": 1.89, "of_which_on_the_adsorbate_by_hirshfeld": 1.88}, "other_relaxed_structures": [{"binding": "2 of its Cl are each bonded to 1 Co and 1 Si of the surface; 1 of its Cl is bonded to 1 Si of the surface.", "closest_bonds": ["adsorbate Cl (which had bonds to 1 W) to surface Co, 2.41 Å", "adsorbate Cl (which had bonds to 1 W) to surface Co, 2.41 Å"], "spin": "Unlike the main structure, this one was calculated without spin, and wasn't tested for a magnetic state."}, {"binding": "2 of its Cl are each bonded to 1 Si of the surface.", "closest_bonds": ["adsorbate Cl (which had bonds to 1 W) to surface Si, 2.21 Å", "adsorbate Cl (which had bonds to 1 W) to surface Si, 2.21 Å"], "spin": "Unlike the main structure, this one was calculated without spin, and wasn't tested for a magnetic state."}, {"binding": "2 of its Cl are each bonded to 1 Si of the surface; 1 of its Cl is bonded to 1 Co and 1 Si of the surface.", "closest_bonds": ["adsorbate Cl (which had bonds to 1 W) to surface Si, 2.23 Å", "adsorbate Cl (which had bonds to 1 W) to surface Co, 2.40 Å"], "spin": "Unlike the main structure, this one was calculated without spin, and wasn't tested for a magnetic state."}], "structure": {"about": "In Å, from the slab's nearest atom, with z along the outward normal.", "cell_ang": [[11.259, 0.0, 0.0], [-5.629, 9.75, 0.0], [0.0, 0.0, 29.0]], "adsorbate": ["W -1.80 -1.13 3.64", "Cl -3.61 -0.08 2.24", "Cl 0.04 -2.19 4.40", "Cl -1.76 0.73 4.95", "Cl -0.18 0.20 2.19", "Cl -3.39 -2.10 4.95", "Cl -2.14 -3.20 2.19"], "nearest_atoms_of_the_slab": ["Si 0.00 0.00 0.00", "Si -1.88 -3.26 0.00", "Si -3.76 0.00 0.00", "Co -1.89 1.11 -0.70", "Co -3.78 -2.17 -0.71", "Co 1.89 1.09 -0.60", "Co -1.88 -5.43 -0.60", "Co -5.64 1.09 -0.57", "Co 0.01 -2.18 -0.68", "Si -1.88 -1.08 -1.25"]}}, "as_the_other_functionals_relaxed_it": {"rev-vdW-DF2": {"lattice_longer_by_percent": 0.8, "bond_from_its_Cl_to_Si_ang": 2.28}, "vdW-DF2": {"lattice_longer_by_percent": 3.1, "bond_from_its_Cl_to_Si_ang": 2.35}}, "orbital_levels_from_the_vacuum_eV": {"about": "An empty level within 1.2 eV of the vacuum is left out.", "r²SCAN+rVV10": {"free_adsorbate": {"highest_filled": -8.13, "lowest_empty": -5.73}}}, "runs_below": "They are those on the slab with its adsorbate, and any that ran out of memory. The references' had like inputs, and are left out with their warnings. The first steps were stopped after six on purpose, which the DFT code can call a failure.", "run_times": ["relaxations with a learned potential, and not DFT (88 atoms): 32 s on one shared H100.", "search for poses with the learned potential PET-MAD-S 1.6.0 and D3 (88 atoms): 721 s on 16 vCPUs (Intel Xeon).", "r²SCAN+rVV10 first steps from several poses in the DFT code, 4 runs (88 atoms): 831 to 3,418 s each on 8 vCPUs (AMD EPYC, Intel Xeon).", "r²SCAN+rVV10 relaxation, 5 runs (88 atoms): 579 to 1,187 s each on 8 vCPUs (Intel Xeon).", "r²SCAN+rVV10 single point, 2 runs (88 atoms): 1,611 to 3,245 s each on 16 vCPUs (Intel Xeon).", "r²SCAN+rVV10 relaxation (88 atoms): 1,672 s on 16 vCPUs (Intel Xeon).", "r²SCAN+rVV10 single point, 4 runs (88 atoms): 248 to 830 s each on 8 vCPUs (AMD EPYC, Intel Xeon).", "rev-vdW-DF2 relaxation (88 atoms): 959 s on 16 vCPUs (Intel Xeon).", "rev-vdW-DF2 single point (88 atoms): 474 s on 16 vCPUs (AMD EPYC).", "vdW-DF2 relaxation (88 atoms): 570 s on 16 vCPUs (AMD EPYC).", "vdW-DF2 single point (88 atoms): 329 s on 16 vCPUs (Intel Xeon).", "rev-vdW-DF2 relaxation (88 atoms): 261 s on 8 vCPUs (Intel Xeon).", "rev-vdW-DF2 single point (88 atoms): 100 s on 8 vCPUs (Intel Xeon).", "vdW-DF2 relaxation (88 atoms): 431 s on 8 vCPUs (AMD EPYC).", "vdW-DF2 single point (88 atoms): 93 s on 8 vCPUs (AMD EPYC)."]}